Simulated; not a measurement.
{"formula": "Mn5SiB2", "space_group": "I4/mcm", "property": "a calculation that gave no result", "of": {"calculation": "a search for hops in a learned potential", "settings": {"ion": "Mn", "by": "vacancy"}}, "method": {"name": "a search for hops in a learned potential, for the crystal as relaxed in r²SCAN", "program": "UPET 0.3.1, and the DFT code"}, "notes": ["The remaining notes are on the crystal's structure and ground state.", "r²SCAN can give a metal moments that are too large, or that the real one lacks, and can choose the wrong order."], "structure": {"cell": {"a": 5.585, "c": 10.398}, "sites": [["Mn", "4c", 0, 0, 0], ["Mn", "16l", 0.1698, 0.6698, 0.1363], ["Si", "4a", 0, 0, 0.25], ["B", "8h", 0.3816, 0.8816, 0]], "relaxed_in": "r²SCAN", "starting_structure": "a calculated one from the Materials Project"}, "ground_state": {"method": "r²SCAN", "program": "dft", "energy_above_hull_meV_per_atom": 28, "magnetic_order": "ferromagnetic"}, "notes_on_the_results": {"notes": ["No barrier is given for Mn by vacancies in all three directions, since the lowest path that was found between Mn's own sites needs a hop of 3.03 Å, while Si's lie 2.39 Å from them, so that a cycle of jumps through those, which isn't tried, may be lower. So DFT had no sound path to calculate. The search ran in the learned potential PET-OMat, in a supercell of 64 atoms that repeats every 7.9 Å, with the crystal's lattice held. The vacancy and its saddles were then relaxed again in a cell of 256 atoms (15.3 Å), whose energies are given. The vacancy is lowest at Mn1. It is 0.22 eV higher at Mn2. Energies are counted from the vacancy's lowest form. The vacancy's lowest hops are one from Mn2 to Mn2, of 2.68 Å along ⟨110⟩, with its saddle at 1.01 eV; one from Mn1 to Mn2, of 2.51 Å, at 2.02 eV; one from Mn2 to Mn2, of 3.03 Å in the bc plane, at 2.27 eV; one from Mn2 to Mn2, of 2.68 Å, at 2.60 eV. Of 6 candidate hops, 4 were followed to a saddle. As the potential relaxes them, without DFT, the hops that it followed to a saddle cross the crystal in all three directions at 2.27 eV, which fails a check and may be far off. That figure doesn't count as a value. Every barrier, place, length and energy here, but the perfect crystal's, comes from structures that the learned potential relaxed and DFT didn't. For such a defect a potential can be much farther from DFT than for a simple ion in a salt. In the supercell the potential has 2.05 eV for the saddle that limits its own easiest path, and on the same structures, with no atom moved, a second potential, MACE-MPA-0, has 1.68 eV."]}, "run_times": {"this_calculation": ["The learned potential PET-OMat, relaxations and nudged elastic bands for a vacancy's hops, then single points of the smaller cell in MACE-MPA-0 (63 atoms, at least 4 paths, minima and saddles relaxed again with 255 atoms): 66 s on 16 vCPUs (Intel Xeon)."]}}